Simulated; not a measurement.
{"formula": "CaGdCuSeS2", "space_group": "Cmcm", "property": "refractive index and optical absorption", "method": {"name": "r²SCAN by independent particles, moved to HSE06's gap, without excitons, local fields, phonons or spin–orbit coupling", "program": "dft", "known_error": "We have no test on magnets, and in our tests on 54 other crystals with direct gaps over 1.2 eV, it missed the refractive index measured below the gap by 3% on average."}, "notes": ["In a magnet one shift for all transitions is crude, and those within an ion's own shell, which colour many such crystals, are missing. r²SCAN misplaces the f levels of Gd, so the transitions from or to them are unreliable.", "The onsets share the error of HSE06's gap. In our tests on 80 compounds of Cu or Ag, HSE06 missed the measured gap by 0.35 eV on average, and was usually too narrow.", "Coordinates of k are in the reciprocal axes of the conventional cell.", "The remaining notes are on the crystal's structure and ground state.", "The gap in r²SCAN is typically 20 to 30% too narrow, by our tests.", "r²SCAN can choose the wrong magnetic order, or give one to a crystal that really has none."], "caution": "The crystal's structure or ground state is in some doubt; see the notes after the results.", "structure": {"cell": {"a": 3.904, "b": 12.872, "c": 10.646}, "sites": [["Ca", "4c", 0, 0.2318, 0.25], ["Gd", "4a", 0, 0, 0], ["Cu", "4c", 0, 0.524, 0.25], ["Se", "4c", 0, 0.9061, 0.25], ["S", "8f", 0, 0.3644, 0.5813]], "relaxed_in": "r²SCAN", "starting_structure": "a calculated one from the Open Quantum Materials Database"}, "values": {"refractive_index_at_long_wavelengths": 2.51, "electronic_permittivity": 6.29, "refractive_index_at_589_nm": 2.7, "refractive_index_at_589_nm_by_polarisation": {"along a": 2.73, "along b": 2.64, "along c": 2.73}, "birefringence_at_long_wavelengths": 0.079, "birefringence_at_589_nm": 0.095, "abbe_number": null, "onset_of_direct_absorption_at_1_per_μm_eV": 2.62, "onset_above_band_gap_eV": 0.57, "onset_of_direct_absorption_at_10_per_μm_eV": 3.35, "direct_absorption_at_589_nm_per_μm": 0, "efficiency_of_an_ideal_solar_cell_0.5_μm_thick_by_direct_absorption_percent": 10.4}, "ground_state": {"method": "r²SCAN", "program": "dft", "energy_above_hull_meV_per_atom": 22, "magnetic_order": "antiferromagnetic", "kind_of_order_is_decided_in_this_method": false}, "notes_on_the_results": {"notes": ["Every transition is moved up by 0.64 eV, which makes the least direct gap 2.12 eV, as in HSE06. The band gap in HSE06 is 2.05 eV, and without phonons nothing is absorbed between the two.", "The transition across r²SCAN's least direct gap, at the zone-boundary point k = (0, 1, 0), is forbidden or nearly so: its Kane energy 2|p|²/m is under 0.01 eV. The first transition at that point whose mean Kane energy is 1 eV or more lies 1.76 eV higher.", "Direct absorption that is under 1 per μm, but can still matter in a thick piece, begins at the least direct gap of 2.12 eV.", "Some polarisation reaches 1 per μm at 2.35 eV, and at 2.83 eV all of them do, a spread of 0.48 eV. By axis, it is first reached at 2.35 eV along a, 2.59 eV along b and 2.81 eV along c. In between, the strongest absorption falls back to 1.4 per μm, at 2.60 eV.", "Up to 9 eV, the mean ε₂, smoothed by 0.1 eV, has peaks of 8.5 at 4.5 eV and 7.7 at 7.8 eV.", "The mean index rises by 0.1833 from 656 to 486 nm, for an Abbe number of 9.3, which doesn't count, since the crystal absorbs at or near those wavelengths.", "Sunlight (AM1.5G) offers 13.5 mA/cm² above the band gap of 2.05 eV, of which a film 500 nm thick on a mirror, with no reflection at its front, absorbs 6.5 by direct transitions. With only the radiative loss of a perfect absorber with that gap, a film's efficiency would be 10.4%.", "The remaining notes are on the crystal's structure and ground state.", "The magnetic order is undecided, since the lowest states are too close to rank with confidence.", "The gap depends on the order: in r²SCAN and on the same k-points, another state, with a net moment of 7.0 μB per formula unit, has a gap that is 0.21 eV narrower."]}, "run_times": {"this_property": ["HSE06 single point with band energies (12 atoms, 24 k-points, bands at 2 k-points, spin-polarised): 31 s on 16 vCPUs (Intel Xeon).", "r²SCAN single point with independent-particle optics (12 atoms, 180 k-points, 90-point k-mesh for the optics, 160 bands, k·p interpolation between the k-points, spin-polarised): 52 s on 16 vCPUs (Intel Xeon).", "r²SCAN single point with independent-particle optics (12 atoms, 180 k-points, 1 k-point for the optics, 52 empty bands, spin-polarised): 58 s on 16 vCPUs (Intel Xeon).", "Together these used 38 vCPU-minutes."]}}